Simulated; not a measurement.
{"material": "rock-salt MgO with 8 Cd for Mg in 16 formula units, with its cations in a quasi-random order, stress-free", "wanted": "its permittivity, soft modes and gap, as a capacitor's dielectric", "series": ["rock-salt MgO with 8 M for Mg in 16 formula units, with its cations in a quasi-random order, stress-free: M changes", "rock-salt MgO with n times 1 Cd for Mg, with its cations in a quasi-random order, stress-free: the share changes"], "method": "Plane-wave PAW DFT in VASP 6.6.1 (a patched build, r10), at 0 K and without spin, in a neutral periodic cell, Mg₈Cd₈O₁₆. It has a cutoff of 600 eV, mostly the GW potentials, a correction for Pulay stress, and 16 k-points, moved a quarter of a step off Γ. Its cations' order is the one in that cell whose pair correlations are nearest to a random alloy's. The learned potential PET-MAD searched for distortions from 34 shaken starts, and PBEsol relaxed its lowest minimum. As the cell repeats, its added Cd atoms form an endless network of sites under 4 Å apart. Each functional relaxed the atoms and the lattice itself, and went on downhill wherever a vibration at Γ was unstable, alone or with a strain, whose stiffness was taken from the learned potential. So only distortions with this cell's period were tried. Force constants are by central differences: along all 93 directions in PBEsol, and along the soft and polar ones (10 in r²SCAN+rVV10 and 13 in the LDA) in the others, with PBEsol's between the rest. Optical permittivities and Born charges are by perturbation theory, which VASP doesn't have for meta-GGAs. So each permittivity that is labelled r²SCAN+rVV10 has that functional's structure and forces, but PBEsol's optical part and Born charges on that structure. For fields of 1 MV/cm, the atoms are relaxed at fixed strain under the field's forces on their zero-field Born charges, with the symmetry that the field leaves. Gaps are on a finer mesh through Γ. A hybrid's is for the r²SCAN+rVV10 structure, as PBEsol's gap there plus the hybrid's change from it on a coarse mesh. The dielectric-dependent hybrid is PBE0 with its share of exact exchange set to 1 over PBEsol's mean optical permittivity there.", "definitions": "Permittivities are relative and at fixed strain, for one domain with classical ions at 0 K, and have no part from moving walls, hopping defects or carriers. a, b and c are the conventional axes of the ideal rock-salt structure, as this cell deforms them. Where it shears them, values along a, b and c are along the three perpendicular directions that lie nearest to them. A mean is a third of the trace. A numerical range is for every force constant being 0.1 eV/Å² stiffer or softer, and a permittivity is given as over a value where a direction that carries a dipole is too flat to resolve. The permittivity between two fields is the change in electric displacement over the change in field, each applied to the relaxed cell. An axis's soft mode is the lowest transverse vibration that gives at least a tenth of the ions' permittivity along it, or else the one that gives most. Where several give about a tenth, a slight change in the forces can change which that is. A negative frequency is an imaginary one. A polar distortion is one that allows a polarisation which the ions on their ideal sites wouldn't, and may be only a dopant's off-centring. Shifts are from the nearest ideal sites, less the anions' mean shift. Their polarisation has no part from the electrons, and includes that of the atoms that move around a dopant or vacancy, which isn't ferroelectricity. Space groups hold within 0.012 Å, and coordinations are Hoppe's effective ones. A cell's framework is the bonds of the cations on Mg's sites, up to 1.3 times each one's mean length. The cell counts as its phase while it keeps most of the ideal framework's bonds, gains few others, and keeps roughly its shape, so it may be tilted, distorted, or rebuilt around a dopant.", "known_errors": ["Against measurements, where the first method is judged by marks that were set beforehand. In these checks alone, a cell with any polar distortion counts as having a 1/ε of 0, since none of the measured crystals is ferroelectric.", "1/ε of rock-salt oxides at room temperature, in r²SCAN+rVV10, PBEsol and the LDA: 4 values are off by a mean 20%, 32% and 29%, or with signs −18%, −32% and −27% (mark 20%). That passes.", "1/ε between undoped oxides or their axes, in r²SCAN+rVV10, PBEsol and the LDA: 20 changes are off by 23%, 24% and 26% of their mean size (mark 50%); the sign is right in 20, 20 and 20 of 20 (mark 80%). That passes. Scored again afterwards, with each polar cell's own permittivity: 20 changes are off by 24%, 26% and 26% of their mean size; the sign is right in 20, 19 and 20 of 20.", "1/ε with doping or alloying, in rutile, perovskites and MgO, where Al in rutile has only a sign, in r²SCAN+rVV10, PBEsol and the LDA: 7 changes are off by 132%, 122% and 136% of their mean size (mark 50%); the sign is right in 8, 5 and 7 of 10 (mark 80%). That misses. Scored again afterwards, with each polar cell's own permittivity: 7 changes are off by 62%, 72% and 63% of their mean size; the sign is right in 8, 6 and 7 of 10.", "The permittivity in a field has no check against measurements for such oxides.", "Undoped oxides' soft modes at room temperature, in r²SCAN+rVV10, PBEsol and the LDA: 11 values are off by a mean 17%, 27% and 15%, or with signs −14%, −27% and −9% (mark 15%). That misses.", "Undoped oxides' lattice constants at room temperature, in r²SCAN+rVV10, PBEsol and the LDA: 12 values are off by a mean 0.2%, 0.3% and 1.2%, or with signs −0.2%, −0.3% and −1.2% (mark 0.5%). That passes.", "Undoped oxides' optical permittivity, which for the first method is PBEsol's on its structure, in r²SCAN+rVV10, PBEsol and the LDA: 7 values are off by a mean 15%, 16% and 15%, or with signs 15%, 16% and 15% (mark 10%). That misses.", "Undoped oxides' gaps, mostly optical ones, in HSE06, the dielectric-dependent hybrid, r²SCAN+rVV10, PBEsol and the LDA: 18 values are off by a mean 8%, 6%, 29%, 42% and 40%, or with signs −2.6%, 3.0%, −29%, −42% and −40% (mark 10%); 11 changes are off by 38%, 20%, 38%, 48% and 43% of their mean size (mark 50%); the sign is right in 10, 11, 10, 9 and 10 of 11 (mark 80%). That passes.", "Measured films of about Mg₁₃Be₃O₁₆ have a permittivity of 18 (Lee and others), nearly twice MgO's, which this method misses: r²SCAN+rVV10 gives about 9.6, against MgO's 9.5.", "A finer k-mesh moved a soft mode's force constant by up to 0.1 eV/Å² in rutile, anatase and SrTiO₃, which is about 3% of a permittivity of 100, and 30% of one of 1,000. Equivalent axes can differ by as much. Four cases were repeated whole on finer meshes, which moved their gaps by under 1%.", "In the first 63 repeats in Quantum ESPRESSO, with other potentials, PBEsol's 1/ε differed by a median 3%. Soft crystals differed more: KTaO₃'s permittivity was about 330 here and 2,500 there, and BaO's 109 and 75.", "A doped cell is one arrangement, and not an average over them. So the arrangement, and the cell's shape, can decide the sign of a change, and of a trend with the share.", "The learned potential slightly favours polar forms. Of the first 135 cells that were searched again from another seed, two ended lower, by 1 and 4 meV per formula unit. "], "doubts": ["Some of these results are doubtful; see the notes after them."], "static_permittivity_along_a_b_c": {"r²SCAN+rVV10": [22.7, 27.7, 21.7], "PBEsol": [23.3, 26.4, 22.6], "LDA": [21.3, 23.9, 20.8]}, "mean_static_permittivity": {"r²SCAN+rVV10": 24.0, "PBEsol": 24.1, "LDA": 22.0}, "principal_static_permittivities": {"r²SCAN+rVV10": [19.9, 22.7, 29.5], "PBEsol": [20.9, 23.6, 27.9], "LDA": [19.1, 21.6, 25.2]}, "optical_permittivity_along_a_b_c": {"PBEsol on the r²SCAN+rVV10 structure": [4.81, 4.81, 4.81], "PBEsol": [4.82, 4.83, 4.82], "LDA": [4.68, 4.68, 4.68]}, "along b (the most polarisable axis in PBEsol)": {"static_permittivity's_numerical_range": {"r²SCAN+rVV10": [25.7, 30.8], "PBEsol": [25.0, 28.3], "LDA": [22.8, 25.3]}, "permittivity_between_fields_of_±1_MV_per_cm": {"r²SCAN+rVV10": 27.2, "PBEsol": 26.2, "LDA": 23.8}, "polarisation_gained_in_each_field_uC_per_cm2": {"r²SCAN+rVV10": [2.27, 2.37], "PBEsol": [2.2, 2.26], "LDA": [2.0, 2.03]}, "energy_stored_in_each_field_J_per_cm3": {"r²SCAN+rVV10": [1.11, 1.17], "PBEsol": [1.09, 1.13], "LDA": [0.99, 1.01]}}, "soft_mode_along_a_b_c_per_cm": {"r²SCAN+rVV10": [85, 85, 132], "PBEsol": [96, 96, 132], "LDA": [101, 101, 138]}, "its_share_of_the_ions'_permittivity": {"r²SCAN+rVV10": [0.16, 0.45, 0.23], "PBEsol": [0.14, 0.35, 0.21], "LDA": [0.1, 0.28, 0.11]}, "the_cell's_lowest_and_highest_optical_vibration_per_cm": {"PBEsol": [96, 537]}, "gap_eV": {"r²SCAN+rVV10": 1.13, "PBEsol": 0.54, "LDA": 0.63, "HSE06": 2.04, "dielectric-dependent hybrid": 2.39}, "dielectric-dependent_hybrid's_share_of_exact_exchange": 0.208, "space_group": {"r²SCAN+rVV10": "P1, barely polar", "PBEsol": "P1, barely polar", "LDA": "P1, barely polar"}, "a_b_c_A": {"r²SCAN+rVV10": [4.476, 4.479, 4.476], "PBEsol": [4.485, 4.487, 4.485], "LDA": [4.436, 4.437, 4.435]}, "angles_deg": {"r²SCAN+rVV10": [90.0, 90.4, 90.4], "PBEsol": [90.0, 90.4, 90.4], "LDA": [90.0, 90.4, 90.4]}, "volume_per_formula_unit_A3": {"r²SCAN+rVV10": 22.43, "PBEsol": 22.57, "LDA": 21.82}, "mean_polar_shift_of_Mg_along_a_b_c_A": {"r²SCAN+rVV10": [-0.001, 0.004, 0.002], "PBEsol": [-0.002, 0.004, 0.002], "LDA": [-0.002, 0.003, 0.002]}, "polarisation_of_the_ions'_shifts_by_formal_charges_uC_per_cm2": {"r²SCAN+rVV10": 0.1, "PBEsol": 0.1, "LDA": 0.1}, "what_explains_them_in_r²SCAN+rVV10": {"by_element": {"Cd": {"mean_bond_A": 2.295, "shortest_bond_A": 2.22, "coordination": 5.9, "largest_shift_A": 0.05, "mean_PBEsol_born_charge_along_a_b_c_e": [2.31, 2.3, 2.31]}, "Mg": {"mean_bond_A": 2.169, "shortest_bond_A": 2.081, "coordination": 5.8, "largest_shift_A": 0.11, "mean_PBEsol_born_charge_along_a_b_c_e": [2.15, 2.17, 2.15]}, "O": {"largest_shift_A": 0.21, "mean_PBEsol_born_charge_along_a_b_c_e": [-2.23, -2.23, -2.23]}}, "framework's_bonds": {"ideal": 96, "lost": 0, "new": 0}, "valence_edge": {"over_the_mean_potential_at_the_oxygen_cores_eV": 122.83, "elements'_shares": {"O": 0.72, "Cd": 0.28}}, "conduction_edge": {"over_the_mean_potential_at_the_oxygen_cores_eV": 123.96, "elements'_shares": {"Cd": 0.47, "O": 0.43, "Mg": 0.1}}}, "changes": {"from": "rock-salt MgO, stress-free", "1000 over the mean static permittivity": {"r²SCAN+rVV10": -64.1, "PBEsol": -57.6, "LDA": -60.8, "methods_agree_on_the_sign": "yes"}, "the permittivity between fields of ±1 MV/cm along the most polarisable axis": {"r²SCAN+rVV10": 17.73, "PBEsol": 16.1, "LDA": 14.4, "methods_agree_on_the_sign": "yes"}, "the gap, in eV": {"r²SCAN+rVV10": -4.62, "PBEsol": -4.11, "LDA": -4.41, "HSE06": -4.62, "dielectric-dependent hybrid": -5.72, "methods_agree_on_the_sign": "yes"}}, "r²SCAN+rVV10_structure": {"cell_A": [[4.441, 4.461, 4.458], [4.476, 4.462, -4.494], [-4.476, 4.497, -4.459]], "fractional_positions": {"Cd": "0.2505 0.0017 0.7481; 0.9986 0.0015 0.0010; 0.9962 0.7530 0.7425; 0.0000 0.5000 0.5004; 0.2530 0.4964 0.2537; 0.7488 0.5000 0.7486; 0.5025 0.4964 0.0017; 0.7463 0.7533 0.0000", "Mg": "0.0073 0.2377 0.2559; 0.2632 0.2377 0.0151; 0.5002 0.2500 0.7506; 0.2503 0.7566 0.4929; 0.4961 0.0048 0.4918; 0.7458 0.0045 0.2502; 0.7427 0.2499 0.4920; 0.4993 0.7563 0.2565", "O": "0.9862 0.0125 0.4758; 0.9992 0.2483 0.7494; 0.0156 0.4693 0.0152; 0.5015 0.0118 0.0128; 0.2616 0.9995 0.2613; 0.4979 0.5034 0.4987; 0.9985 0.7653 0.2650; 0.2640 0.4864 0.7509; 0.2623 0.2360 0.4985; 0.5118 0.2265 0.2618; 0.7224 0.0259 0.7224; 0.4860 0.7658 0.7194; 0.2677 0.7502 0.0175; 0.7513 0.4862 0.2636; 0.7490 0.2358 0.0126; 0.7241 0.7775 0.4742"}}, "notes_on_the_results": {"doubts": ["In PBEsol and the LDA the gap is under 1 eV, where a functional's error in it weighs heavily on the permittivity."]}, "run_times": ["a search with the learned potential PET-MAD (32 atoms): 87 s on 16 vCPUs (Intel Xeon).", "PBEsol relaxation in VASP, 2 runs (32 atoms): 124 to 164 s each on 32 vCPUs (AMD EPYC, Intel Xeon).", "PBEsol forces on displaced atoms in VASP, 14 runs (32 atoms): 669 to 1,475 s each on 32 vCPUs (AMD EPYC, Intel Xeon).", "r²SCAN+rVV10 relaxation in VASP (32 atoms): 909 s on 32 vCPUs (AMD EPYC).", "PBEsol permittivity and Born charges by perturbation theory in VASP, 2 runs (32 atoms): 514 to 650 s each on 32 vCPUs (AMD EPYC).", "r²SCAN+rVV10 forces on displaced atoms in VASP, 6 runs (32 atoms): 520 to 773 s each on 32 vCPUs (AMD EPYC).", "r²SCAN+rVV10 relaxation under constant forces in VASP, 2 runs (32 atoms): 1,210 to 1,244 s each on 32 vCPUs (AMD EPYC).", "r²SCAN+rVV10 levels on a fine mesh in VASP (32 atoms): 265 s on 32 vCPUs (Intel Xeon).", "PBEsol relaxation under constant forces in VASP, 2 runs (32 atoms): 190 to 281 s each on 32 vCPUs (AMD EPYC, Intel Xeon).", "PBEsol levels on a fine mesh in VASP, 2 runs (32 atoms): 161 to 248 s each on 32 vCPUs (AMD EPYC, Intel Xeon).", "LDA relaxation in VASP (32 atoms): 199 s on 32 vCPUs (AMD EPYC).", "LDA forces on displaced atoms in VASP, 4 runs (32 atoms): 241 to 727 s each on 32 vCPUs (AMD EPYC).", "LDA permittivity and Born charges by perturbation theory in VASP (32 atoms): 524 s on 32 vCPUs (AMD EPYC).", "LDA relaxation under constant forces in VASP, 2 runs (32 atoms): 309 to 336 s each on 32 vCPUs (AMD EPYC).", "LDA levels on a fine mesh in VASP (32 atoms): 202 s on 32 vCPUs (AMD EPYC).", "HSE06 single point in VASP (32 atoms): 1,234 s on 32 vCPUs (AMD EPYC).", "dielectric-dependent hybrid single point in VASP (32 atoms): 1,121 s on 32 vCPUs (AMD EPYC)."]}